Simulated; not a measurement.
{"formula": "C20H18N2O8", "space_group": "P-1", "property": "electric field gradients and quadrupole couplings", "method": {"name": "r²SCAN+rVV10", "program": "dft", "known_error": "In our tests on 74 crystals, 83 quadrupole couplings of various elements lay typically 10% from the measured ones, and within 25% four times in five, though small ones can be far off."}, "notes": ["The gradients are for atoms at rest. Vzz is the tensor's principal value of largest size. A coupling is the size of eQVzz/h, for the isotope's tabulated quadrupole moment Q (Stone, IAEA, INDC(NDS)-0833, 2021). A site's number counts its element's sites in the structure's order.", "Our tests had no ²H, and no ¹⁴N in a molecule. Where water or a CH₃, NH₃ or NH₄ group turns, a measured coupling is an average, and can be far smaller.", "The remaining notes are on the crystal's structure and ground state.", "In a crystal of molecules, the gap in r²SCAN+rVV10 was typically 35 to 45% narrower than by G₀W₀ in our tests."], "caution": "Some of these results are doubtful; see the notes after them.", "values": {"sites": {"C1": {"Vzz_1e21_V_per_m2": -3.68, "asymmetry": 0.93}, "C2": {"Vzz_1e21_V_per_m2": 3.83, "asymmetry": 0.19}, "C3": {"Vzz_1e21_V_per_m2": 2.98, "asymmetry": 0.46}, "C4": {"Vzz_1e21_V_per_m2": 3.02, "asymmetry": 0.15}, "C5": {"Vzz_1e21_V_per_m2": 2.87, "asymmetry": 0.18}, "C6": {"Vzz_1e21_V_per_m2": -3.44, "asymmetry": 0.81}, "C7": {"Vzz_1e21_V_per_m2": 3.39, "asymmetry": 0.78}, "C8": {"Vzz_1e21_V_per_m2": 3.19, "asymmetry": 0.43}, "C9": {"Vzz_1e21_V_per_m2": 3.5, "asymmetry": 0.4}, "C10": {"Vzz_1e21_V_per_m2": 3.33, "asymmetry": 0.52}, "H1": {"Vzz_1e21_V_per_m2": 2.71, "asymmetry": 0.06, "isotope": "2H", "quadrupole_coupling_size_MHz": 0.187, "highest_NQR_line_MHz": 0.143}, "H2": {"Vzz_1e21_V_per_m2": 2.84, "asymmetry": 0.08, "isotope": "2H", "quadrupole_coupling_size_MHz": 0.196, "highest_NQR_line_MHz": 0.151}, "H3": {"Vzz_1e21_V_per_m2": 2.83, "asymmetry": 0.04, "isotope": "2H", "quadrupole_coupling_size_MHz": 0.195, "highest_NQR_line_MHz": 0.149}, "H4": {"Vzz_1e21_V_per_m2": 1.99, "asymmetry": 0.2, "isotope": "2H", "quadrupole_coupling_size_MHz": 0.138, "highest_NQR_line_MHz": 0.11}, "H5": {"Vzz_1e21_V_per_m2": 1.53, "asymmetry": 0.3, "isotope": "2H", "quadrupole_coupling_size_MHz": 0.106, "highest_NQR_line_MHz": 0.087}, "H6": {"Vzz_1e21_V_per_m2": 2.86, "asymmetry": 0.05, "isotope": "2H", "quadrupole_coupling_size_MHz": 0.198, "highest_NQR_line_MHz": 0.151}, "H7": {"Vzz_1e21_V_per_m2": 2.82, "asymmetry": 0.05, "isotope": "2H", "quadrupole_coupling_size_MHz": 0.195, "highest_NQR_line_MHz": 0.148}, "H8": {"Vzz_1e21_V_per_m2": 2.77, "asymmetry": 0.04, "isotope": "2H", "quadrupole_coupling_size_MHz": 0.192, "highest_NQR_line_MHz": 0.146}, "H9": {"Vzz_1e21_V_per_m2": 2.73, "asymmetry": 0.06, "isotope": "2H", "quadrupole_coupling_size_MHz": 0.189, "highest_NQR_line_MHz": 0.144}, "O1": {"Vzz_1e21_V_per_m2": 11.6, "asymmetry": 0.1, "isotope": "17O", "quadrupole_coupling_size_MHz": 7.21, "highest_NQR_line_MHz": 2.16}, "O2": {"Vzz_1e21_V_per_m2": 10.3, "asymmetry": 0.78, "isotope": "17O", "quadrupole_coupling_size_MHz": 6.35, "highest_NQR_line_MHz": 1.74}, "O3": {"Vzz_1e21_V_per_m2": -15.9, "asymmetry": 0.01, "isotope": "17O", "quadrupole_coupling_size_MHz": 9.87, "highest_NQR_line_MHz": 2.96}, "O4": {"Vzz_1e21_V_per_m2": -14.8, "asymmetry": 0.16, "isotope": "17O", "quadrupole_coupling_size_MHz": 9.18, "highest_NQR_line_MHz": 2.74}, "N": {"Vzz_1e21_V_per_m2": 2.15, "asymmetry": 0.71, "Vzz_axis": "at 89° to the line to its nearest atom, an H", "isotope": "14N", "quadrupole_coupling_size_MHz": 1.06, "highest_NQR_line_MHz": 0.983}}}, "structure": {"cell": {"a": 5.629, "b": 8.64, "c": 10.694, "alpha": 112.32, "beta": 99.69, "gamma": 106.66}, "sites": [["C", "2i", 0.0231, 0.2286, 0.2615], ["C", "2i", 0.0373, 0.3618, 0.1006], ["C", "2i", 0.0413, 0.5225, 0.9515], ["C", "2i", 0.0487, 0.6621, 0.79], ["C", "2i", 0.1979, 0.2726, 0.0474], ["C", "2i", 0.2625, 0.1647, 0.1023], ["C", "2i", 0.3373, 0.7065, 0.4803], ["C", "2i", 0.4101, 0.2192, 0.6829], ["C", "2i", 0.4555, 0.8733, 0.2548], ["C", "2i", 0.4608, 0.2894, 0.5934], ["H", "2i", 0.0376, 0.7932, 0.6539], ["H", "2i", 0.1764, 0.4702, 0.9057], ["H", "2i", 0.1693, 0.5951, 0.7426], ["H", "2i", 0.2191, 0.0566, 0.2433], ["H", "2i", 0.2086, 0.8415, 0.3948], ["H", "2i", 0.2692, 0.2801, 0.9613], ["H", "2i", 0.2436, 0.2297, 0.7191], ["H", "2i", 0.3811, 0.0894, 0.0651], ["H", "2i", 0.3373, 0.3554, 0.5662], ["O", "2i", 0.1682, 0.7802, 0.46], ["O", "2i", 0.2711, 0.9127, 0.2989], ["O", "2i", 0.3322, 0.636, 0.5601], ["O", "2i", 0.4706, 0.0917, 0.8377], ["N", "2i", 0.1734, 0.1446, 0.2062]], "relaxed_in": "r²SCAN+rVV10", "starting_structure": "a measured one from the Crystallography Open Database"}, "ground_state": {"method": "r²SCAN+rVV10", "program": "dft", "energy_above_hull_meV_per_atom": 225, "magnetic_order": "none"}, "notes_on_the_results": {"notes": ["By Löwdin's projections, N's p orbital along the axis of Vzz holds 1.19 electrons, and the two across it 1.35 each on average. These counts move charge from anions to cations, so they compare only between sites with like neighbours, and to about 0.03 electron. In our tests an imbalance of under 0.2 electron followed the gradient poorly.", "Where the asymmetry is near 1, Vzz's sign and axis say little.", "The remaining notes are on the crystal's structure and ground state.", "Its volume ends 5% smaller than in the measured structure from which it began. The calculation leaves out thermal and zero-point expansion."]}, "run_times": {"this_property": ["r²SCAN+rVV10 single point with electric field gradients (48 atoms, 112 k-points): 29 s on 16 vCPUs (Intel Xeon).", "r²SCAN+rVV10 single point (48 atoms, 112 k-points): 42 s on 16 vCPUs (Intel Xeon).", "Together these used 19 vCPU-minutes."]}}